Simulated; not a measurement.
{"material": "amorphous La₃₁Ge₂₇Ti₂₇Ta₁₅ oxide", "nominal_atomic_percent": {"Ge": 9.25, "La": 10.62, "O": 65.75, "Ta": 5.14, "Ti": 9.25}, "how_its_cells_were_made": "The learned potential PET-MAD-S 1.6 cooled 6 melts of about 99 atoms (starting temperature 3500 to 4200 K) at 77 to 91 K/ps, with its pressure corrected to DFT's, to 45% of their starting temperature, and then to 300 K in a few ps. VASP, in r²SCAN+rVV10 without spin, then relaxed each glass's atoms and volume at 0 K. Springs kept the hot anions from pairing. So fast a quench leaves more disorder than a real glass has, and the composition may really crystallise or unmix.", "cell": "Number 3 of 6. One cell's values scatter about the glass's.", "atoms_in_the_cell": {"Ge": 9, "La": 10, "O": 66, "Ta": 6, "Ti": 9}, "structure": {"method": "A learned potential's quench, last relaxed in r²SCAN+rVV10 by our DFT code.", "cubic_cell_side_angstrom": 11.213, "positions_angstrom": {"Ge": [[10.77, 2.07, 4.54], [2.79, 3.98, 4.72], [6.24, 1.7, 6.49], [6.2, 7.57, 8.6], [8.19, 3.43, 4.93], [9.58, 8.81, 0.58], [8.59, 7.51, 5.99], [4.47, 0.07, 8.11], [0.79, 6.39, 8.16]], "La": [[9.8, 1.28, 1.17], [2.21, 0.27, 5.87], [4.97, 2.06, 3.33], [10.95, 6.26, 2.9], [3.97, 5.11, 1.12], [5.63, 5.47, 5.49], [2.6, 1.1, 10.86], [3.86, 3.74, 8.34], [5.59, 9.48, 4.88], [8.01, 10.63, 9.43]], "O": [[6.15, 6.01, 1.7], [10.84, 8.12, 1.48], [9.82, 1.17, 9.66], [5.52, 3.27, 6.57], [8.69, 4.93, 9.19], [7.7, 1.56, 10.73], [5.18, 4.5, 10.35], [6.85, 3.87, 3.9], [4.37, 7.53, 5.9], [4.51, 8.08, 8.8], [9.55, 3.01, 7.91], [0.14, 7.98, 7.75], [5.74, 9.34, 11.09], [5.37, 0.75, 5.33], [2.07, 8.64, 9.69], [3.93, 10.65, 9.61], [6.68, 6.94, 10.2], [0.65, 11.01, 8.09], [6.85, 3.2, 9.08], [7.66, 10.36, 4.95], [7.87, 1.9, 5.79], [4.61, 1.99, 9.99], [8.71, 6.74, 7.54], [0.49, 5.7, 9.75], [1.34, 4.32, 3.76], [7.04, 7.47, 5.24], [5.64, 3.4, 1.47], [9.9, 3.58, 4.54], [0.22, 1.69, 6.12], [8.05, 4.73, 6.1], [3.33, 10.05, 0.75], [1.07, 7.69, 4.27], [6.01, 5.9, 7.97], [11.18, 10.28, 5.12], [2.89, 2.21, 4.63], [10.01, 7.02, 5.05], [3.1, 2.56, 1.76], [1.97, 9.03, 6.35], [2.5, 6.55, 7.86], [5.59, 0.86, 1.04], [9.56, 0.87, 4.1], [9.18, 0.26, 7.39], [0.78, 2.28, 0.64], [8.15, 7.85, 0.89], [9.98, 8.96, 9.98], [11.13, 5.25, 7.15], [4.15, 7.36, 0.33], [4.13, 4.53, 3.68], [4.16, 10.03, 6.9], [2.59, 3.83, 10.41], [0.71, 10.76, 10.82], [5.9, 8.84, 2.39], [6.17, 0.64, 7.96], [8.33, 2.69, 2.12], [0.81, 2.59, 9.09], [7.54, 4.14, 0.01], [0.49, 1.76, 3.11], [1.08, 4.73, 1.21], [7.01, 8.96, 8.05], [3.36, 1.36, 7.66], [4.37, 10.85, 3.22], [9.44, 9.04, 6.28], [3.16, 4.63, 6.26], [8.87, 5.39, 2.48], [8.91, 10.43, 0.64], [10.04, 3.49, 10.87]], "Ta": [[5.02, 10.33, 1.5], [6.06, 2.58, 10.99], [9.24, 10.9, 5.62], [0.71, 4.0, 10.61], [0.51, 9.65, 9.41], [0.22, 8.46, 5.67]], "Ti": [[3.81, 8.78, 10.5], [9.33, 4.99, 7.47], [1.48, 3.08, 2.21], [6.38, 7.63, 0.93], [10.79, 1.56, 8.17], [7.59, 4.33, 1.98], [6.83, 5.09, 9.69], [3.36, 8.11, 7.2], [8.73, 2.96, 9.68]]}}, "density": {"method": "The volume that VASP's r²SCAN+rVV10 gave after the learned potential's quench.", "known_error": "It was 4% from the measured density (root mean square) in 45 oxide glasses and dense films.", "g_per_cm3": 5.44}, "thermal_conductivity": {"method": "Calculated by the harmonic theory of Allen and Feldman, in r²SCAN+rVV10 without spin, by our plane-wave PAW DFT code. That relaxed the cell's atoms again at its volume, to 0.003 eV/Å, and found its force constants by perturbation theory, at 500 eV and Γ. They were interpolated to 4×4×4 wavevectors, with the long-ranged forces of the Born charges. A mode's diffusivity sums its couplings to the others by the heat flux, and we gave that sum's delta function a Gaussian's standard deviation of 1.1 meV, which is four spacings of the lower half of the modes. The modes have Bose–Einstein statistics, and the structure is frozen at every temperature. Anharmonicity, the long free paths of sound waves, any electrons' heat and a film's interfaces are left out.", "known_error": "It usually reads low, and it failed its check on films. For about 55 bulk oxide glasses at room temperature, it gave a median 0.8 of the measured value, and 0.65 to 1.1 for eight in ten. About a quarter of those were measured as diffusivities, which we multiplied by our own heat capacities. For 19 oxide and nitride films the median was 0.8 too, but that range was 0.5 to 1.6, and it predicted the changes between one laboratory's films no better than assuming none. In–Zn and In–Ga–Zn oxides read 0.45 to 0.75, and no oxide of Hf or Zr could be checked. Other temperatures are nearly unchecked, and the cold values can be much lower still, as Si₃N₄'s was at 100 K.", "at_300_k_w_per_m_k": 0.64, "along_x_y_and_z_at_300_k_w_per_m_k": [0.654, 0.68, 0.585], "by_temperature_w_per_m_k": {"100 K": 0.331, "150 K": 0.449, "200 K": 0.533, "250 K": 0.595, "300 K": 0.64, "400 K": 0.698, "500 K": 0.731, "600 K": 0.751}}, "dielectric_response": {"method": "Perturbation theory in r²SCAN+rVV10 by our DFT code, on a shifted 2×2×2 mesh, with the ions' part from the harmonic modes at Γ. One soft mode can dominate that part in a cell.", "known_error": "These weren't themselves checked against measurements. In 356 oxide cells both constants were a median 2% above those of a method in VASP, whose static constant erred by about 25% against measured oxides. That one was 1.6 to 1.8 times too high for five of nine films with much La or Zr, and only 0.4 to 0.6 of the four highest measured constants, those of Nb₂O₅, SrTa₂O₆, LaLuO₃ and a bismuth borate.", "electronic_dielectric_constant": 3.97, "static_dielectric_constant": 16.6, "mean_born_charges_e": {"Ge": 3.48, "La": 4.34, "O": -2.24, "Ta": 5.26, "Ti": 4.6}}, "run_times": ["r²SCAN+rVV10 relaxation, perturbation theory with a field and Allen–Feldman sums in our DFT code (100 atoms): 701 s on 16 vCPUs (AMD EPYC)."]}